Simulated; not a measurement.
{"formula": "Na2Al2O(BO3)2", "space_group": "Cc", "property": "spin–orbit splittings at the band edges", "method": {"name": "r²SCAN with spin–orbit coupling", "program": "dft", "known_error": "In our tests on 11 semiconductors with no atom heavier than tellurium, r²SCAN's split-off energies were typically 5% under the measured ones (in Carrier and Wei, arXiv:cond-mat/0403409), while its gaps are usually too narrow, and its spin splittings have had only one test against measurement (Sakano et al., arXiv:1205.3005)."}, "notes": ["The bands, and so the gap, were made self-consistent with spin–orbit coupling, with no atom moved.", "Coordinates of k are in the reciprocal axes of the conventional cell.", "The remaining notes are on the crystal's structure and ground state.", "The gap in r²SCAN is typically 20 to 30% too narrow, by our tests."], "values": {"r²SCAN_gap_without_the_coupling_eV": 5.23, "r²SCAN_gap_with_the_coupling_eV": 5.23, "valence_top_at": "near k = (0.29, 1, 0.33)", "conduction_bottom_at": "Γ", "valence_spin_splitting_meV": 2, "conduction_spin_splitting_meV": 0, "conduction_spin_splitting_coefficient_α_eV_Å": "under 0.05"}, "structure": {"cell": {"a": 4.797, "b": 8.293, "c": 15.072, "beta": 90.76}, "sites": [["Na", "4a", 0, 0.0069, 0], ["Na", "4a", 0.0242, 0.0079, 0.2491], ["Al", "4a", 0.0011, 0.3162, 0.3598], ["Al", "4a", 0.4711, 0.1555, 0.6385], ["B", "4a", 0.0269, 0.3498, 0.8942], ["B", "4a", 0.4838, 0.1909, 0.1034], ["O", "4a", 0.1546, 0.4979, 0.8863], ["O", "4a", 0.19, 0.2197, 0.9172], ["O", "4a", 0.2453, 0.1614, 0.3791], ["O", "4a", 0.2579, 0.2927, 0.5798], ["O", "4a", 0.3285, 0.3284, 0.1171], ["O", "4a", 0.3621, 0.0425, 0.1137], ["O", "4a", 0.4064, 0.1927, 0.749]], "relaxed_in": "r²SCAN", "starting_structure": "a calculated one from the Alexandria database"}, "ground_state": {"method": "r²SCAN", "program": "dft", "energy_above_hull_meV_per_atom": 7, "magnetic_order": "none"}, "notes_on_the_results": {"notes": ["Without the coupling, neither edge is a threefold level that lies clear of the other bands, so no split-off energy is given.", "Spins at the valence edge: the band's two branches lie 2.4 meV apart. The edge is a valley away from the k-points at which time reversal makes them meet, so it has no linear coefficient.", "Spins at the conduction edge: the band's two branches lie within 1 meV of each other. Near Γ they have no splitting that is linear in k, or one with a coefficient under 0.05 eV Å."]}, "run_times": {"this_property": ["r²SCAN+SOC single point with band energies (26 atoms, 32 k-points, with a search for the band edges over many further k-points): 62 s on 16 vCPUs (Intel Xeon)."]}}